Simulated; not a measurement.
{"formula": "C12H12Cl4CuN2", "space_group": "P-1", "property": "band gap and magnetic moments under pressure", "method": {"name": "r²SCAN+rVV10, from cells of slightly less and more volume with the shape and atoms relaxed, at 0 K", "program": "dft", "known_error": "In our tests of r²SCAN on nine mostly stiff crystals without moments, the gap's dE/d ln V was on average 1.0 eV from the measured one and its dE/dP 7 meV per GPa, though a soft crystal's error per GPa can be many times that, and those tests say nothing of a magnet's slopes."}, "notes": ["Its molecules, chains or layers are only weakly bound to one another, so the modulus, and any slope per GPa, is rough.", "The remaining notes are on the crystal's structure and ground state.", "r²SCAN binds monovalent Cu in halides too weakly against divalent Cu and the metal, by 0.3 to 0.5 eV for each Cu atom in our tests against measurement. So it makes the real CuCl, CuBr and CuI unstable, and halides with less Cu too stable.", "Without a U, the gap in r²SCAN+rVV10 of a compound with moments on an open d shell can be several times too narrow.", "r²SCAN+rVV10 can choose the wrong magnetic order, or give one to a crystal that really has none."], "caution": "Some of these results are doubtful; see the notes after them.", "values": {"gap_slope_with_pressure_meV_per_GPa": 31.6, "gap_slope_with_log_volume_eV": -0.53, "least_direct_gap_slope_with_log_volume_eV": -0.59, "log_moment_slope_with_log_volume": null, "hydrostatic_bulk_modulus_GPa": 16.7}, "structure": {"cell": {"a": 6.703, "b": 7.12, "c": 8.047, "alpha": 70.63, "beta": 73.48, "gamma": 78.43}, "sites": [["N", "2i", 0.2149, 0.5368, 0.7279], ["H", "2i", 0.1251, 0.7196, 0.4947], ["H", "2i", 0.1587, 0.6491, 0.7896], ["H", "2i", 0.2593, 0.4561, 0.3352], ["H", "2i", 0.3136, 0.3517, 0.9547], ["H", "2i", 0.4261, 0.1352, 0.3299], ["H", "2i", 0.4601, 0.0733, 0.8167], ["Cu", "1a", 0, 0, 0], ["C", "2i", 0.1967, 0.5719, 0.5582], ["C", "2i", 0.272, 0.4245, 0.4734], ["C", "2i", 0.3055, 0.3624, 0.8198], ["C", "2i", 0.3679, 0.2391, 0.5633], ["C", "2i", 0.3836, 0.2103, 0.7409], ["C", "2i", 0.4498, 0.0908, 0.4663], ["Cl", "2i", 0.0755, 0.0576, 0.2372], ["Cl", "2i", 0.2404, 0.723, 0.0262]], "relaxed_in": "r²SCAN+rVV10", "starting_structure": "a measured one from the Crystallography Open Database"}, "ground_state": {"method": "r²SCAN+rVV10", "program": "dft", "energy_above_hull_meV_per_atom": 183, "band_gap_eV": 1.3, "magnetic_order": "antiferromagnetic"}, "notes_on_the_results": {"notes": ["With 2% less and more volume (steps of 0.02 in ln V), and the shape and atoms relaxed, in the same magnetic order, the pressure changes by +0.36 and −0.31 GPa, which is a bulk modulus of 16.7 GPa. Each 1% of volume changes a by 0.56%, b by 0.05% and c by 0.42%, and the angles too.", "The r²SCAN+rVV10 gap changes by +9 meV when squeezed and by −12 meV when stretched, so dE/d ln V is −0.53 eV and dE/dP is 31.6 meV per GPa.", "The least direct gap changes by +10 meV when squeezed and by −13 meV when stretched, so its dE/d ln V is −0.59 eV and its dE/dP is 35.3 meV per GPa.", "The moments are too weak for a slope, at 0.038 μB per atom. From the squeezed cell to the stretched one, the integral of the spin density's size is 0.038, 0.038 and 0.038 μB per atom.", "A slope of under 1 eV in the volume is within the method's error, so even its sign is unsure."]}, "run_times": {"this_property": ["r²SCAN+rVV10 relaxation in a fixed cell, 11 runs (62 atoms, 72 k-points, spin-polarised): from 81 s (3 steps) to 7.8 min (8 steps) on 16 vCPUs, summing to 41 min.", "r²SCAN+rVV10 single point with band energies, 3 runs (62 atoms, 72 k-points, bands at 38 k-points, spin-polarised): 35 s to 2.3 min each on 16 vCPUs, summing to 3.7 min.", "Together these used 12 vCPU-hours."]}}